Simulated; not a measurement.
{"formula": "MgNi4Ag", "space_group": "F-43m", "property": "relaxed structure and formation energy", "method": {"name": "r²SCAN", "program": "our DFT code", "known_error": "On magnetic metals in our tests, it missed measured formation enthalpies by 0.08 eV per atom and volumes by 2% on average. Its competing phases and elements may have used any of our builds. Put on one zero, their energies agreed within 0.13 meV per atom in nine of ten, but about one magnetic run in fifty ended in another state."}, "notes": ["A learned potential took the relaxation's first steps, and DFT finished it. No distortion of lower symmetry was looked for, except any that an order of spins or orbitals brings, so the crystal may be unstable against one.", "The hull is built from a list of measured and predicted phases of these elements, in the same method. Most of those were relaxed by a learned potential and then loosely by DFT, which in a few left the potential's cell as it was.", "In our tests the cohesive energies of 22 transition metals missed by 0.4 eV per atom on average, and a compound carries its elements' errors in proportion.", "The states at the Fermi level are averaged over about 0.1 eV.", "The formation energy is relative to hcp Mg, ferromagnetic fcc Ni and fcc Ag.", "Our list of phases has no other structure of this formula, so none was compared."], "caution": "Some of these results are doubtful; see the notes after them.", "values": {"formation_energy_eV_per_atom": -0.008, "energy_above_hull_meV_per_atom": 77, "cohesive_energy_eV_per_atom": 3.87, "band_gap_eV": 0.0, "states_at_fermi_level_per_eV_per_atom": 0.62, "unenhanced_sommerfeld_coefficient_mJ_per_K2_per_mol_of_atoms": 1.46, "density_g_per_cm3": 7.99, "volume_Å3_per_atom": 12.72, "magnetic_order": "ferromagnetic", "kind_of_order_is_decided_in_this_method": true, "net_moment_μB_per_formula_unit": 1.69, "dimensions_of_bonding": 3, "is_polar": false, "nearest_neighbours_Å": {"Ni–Ni": 2.38, "Mg–Ni": 2.79, "Ni–Ag": 2.79}, "neighbours": {"Mg": "12 Ni at 2.79 Å and 4 Ag at 2.92 Å", "Ni": "6 Ni at 2.38 Å, 3 Mg at 2.79 Å and 3 Ag at 2.79 Å [icosahedron]", "Ag": "12 Ni at 2.79 Å and 4 Mg at 2.92 Å"}, "lowest_mixture_of_other_formulas": [{"formula": "Ni", "share_of_atoms": 0.41}, {"formula": "MgNi2", "space_group": "P6_3/mmc", "share_of_atoms": 0.385, "formation_energy_eV_per_atom": -0.167, "structure_is_from": "the Materials Project"}, {"formula": "Mg3Ag13", "space_group": "P4mm", "share_of_atoms": 0.205, "formation_energy_eV_per_atom": -0.098, "structure_is_by_analogy": true}], "energy_above_that_mixture_meV_per_atom": 77}, "structure": {"cell": {"a": 6.733}, "sites": [["Mg", "4a", 0, 0, 0], ["Ni", "16e", 0.6251, 0.6251, 0.6251], ["Ag", "4c", 0.25, 0.25, 0.25]], "relaxed_in": "r²SCAN", "before_relaxation": {"source": "a calculated one from the Alexandria database", "space_group": "F-43m", "cell": {"a": 6.808}, "sites": [["Mg", "4a", 0, 0, 0], ["Ni", "16e", 0.6251, 0.6251, 0.6251], ["Ag", "4c", 0.25, 0.25, 0.25]]}}, "repeats": [{"of": "relaxation and ground state", "report": ["VASP relaxed MgNi₄Ag again in r²SCAN, from our DFT code's structure but with its own starting spins, with VASP's own PAW files and energies of the elements. Our DFT code's values are in brackets.", "It has space group F-43m, with a = 6.719 Å (6.733 Å).", "Formation energy: −0.010 eV per atom (−0.008).", "Volume: 12.64 Å³ per atom (12.72).", "Gap: 0.00 eV (0.00).", "Net moment: 1.64 μB per formula unit (1.69).", "Largest site moment: 0.46 μB (0.48).", "Magnetism: ferromagnetic, with a net moment of 1.64 μB per formula unit (μ₀M = 0.252 T). The moments within atomic spheres, whose radii are about 0.4 of each atom's shortest bond and so grow with it, are Ni 0.46 μB. DFT often gives a metal weak moments that the real one lacks, so these may not be real.", "This is the lowest state found from nine collinear starts. On the structure relaxed from parallel spins, rougher runs with fewer k-points give the states these energies in meV per Ni: parallel (0.3 μB on Ni), 0; no moments, +8.4. With the full k-points, and relaxed only where that promised a gain, the best other state lies 12.7 meV per Ni higher."], "run_times": {"this_calculation": ["The learned potential PET-OMat, finite-difference Hessian to precondition DFT's relaxation, 2 runs (6 atoms): 11 to 12 s each on 4 vCPUs (AMD EPYC)."]}}], "notes_on_the_results": {"notes": ["DFT often gives a metal weak moments that the real one lacks, so this one's may not be real."]}, "run_times": {"relaxation_and_ground_state": ["The learned potential PET-OMat, first guess at the structure, which DFT may not use (6 atoms): 10 s on 4 vCPUs (AMD EPYC).", "Our DFT code, r²SCAN single point, 12 runs: from 6 s (6 atoms, 8×8×8 k-mesh, light settings) to 49 s (12 atoms, 256 k-points, spin-polarised, light settings) on 4 vCPUs (AMD EPYC), summing to 4.8 min.", "Our DFT code, r²SCAN relaxation, 3 runs (6 atoms, 5 steps): from 17 s (8×8×8 k-mesh, spin-polarised) to 17 s (11×11×11 k-mesh) on 4 vCPUs (AMD EPYC), summing to 51 s.", "Our DFT code, r²SCAN single point with band energies (6 atoms, 11×11×11 k-mesh, bands at 108 k-points, spin-polarised): 22 s on 4 vCPUs (Intel Xeon).", "Together these used 25 vCPU-minutes."]}}